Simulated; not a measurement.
{"formula": "Be3Mn4Si3O12S", "space_group": "P-43n", "property": "relaxed structure and ground state", "method": {"name": "MS2", "program": "VASP 6.6.1", "in_general": "The crystal is relaxed with density functional theory in VASP, a plane-wave PAW code, using MS2, a meta-GGA functional, with spin. DFT starts from a learned potential's guess (PET-MAD or PET-OMat) where that lies near the starting structure, and from the starting structure too where the guess goes far. A few collinear magnetic orders are tried wherever a moment survives, and the relaxation keeps the starting symmetry unless such an order lowers it. All this is at 0 K, for perfectly ordered crystals, without zero-point energy, spin–orbit coupling, a Hubbard U or long-range dispersion forces. VASP gives the energies, forces and stresses, and our own optimiser moves the atoms and the cell, with the stress corrected for the finite cutoff. In our tests, runs on one structure settled in states up to 0.17 eV per atom apart, and volumes were up to 8% too small."}, "structure": {"cell": {"a": 8.253}, "sites": [["Be", "6c", 0.25, 0.5, 0], ["Mn", "8e", 0.1686, 0.1686, 0.1686], ["Si", "6d", 0.25, 0, 0.5], ["O", "24i", 0.0853, 0.3594, 0.6405], ["S", "2a", 0, 0, 0]], "relaxed_in": "MS2", "starting_structure": "a calculated one from the Materials Project", "before_relaxation": {"space_group": "P-43n", "cell": {"a": 8.387}, "sites": [["Be", "6c", 0.25, 0.5, 0], ["Mn", "8e", 0.1713, 0.1713, 0.1713], ["Si", "6d", 0.25, 0, 0.5], ["O", "24i", 0.0818, 0.3583, 0.6416], ["S", "2a", 0, 0, 0]]}}, "values": {"volume_Å3_per_atom": 12.22, "density_g_per_cm3": 3.28, "formation_energy_eV_per_atom": -2.368, "band_gap_eV": 3.02, "least_direct_gap_eV": 3.06, "magnetic_order": "antiferromagnetic", "net_spin_moment_μB_per_formula_unit": 0.0, "largest_atomic_spin_moment_μB": 4.0}, "notes_on_the_results": {"notes": ["Relaxed Be₃Mn₄Si₃O₁₂S: space group P-43n, 46 atoms in the primitive cell, 12.22 Å³ per atom, 3.28 g/cm³", "Neighbours: Be has 4 O at 1.63 Å [BeO₄ tetrahedron]. Mn has 3 O at 2.06 Å and 1 S at 2.41 Å [MnO₃S tetrahedron, angles 102 to 116°]. Si has 4 O at 1.63 Å [SiO₄ tetrahedron]. O has 1 Be at 1.63 Å, 1 Si at 1.63 Å and 1 Mn at 2.06 Å. S has 4 Mn at 2.41 Å. The shortest Be–Si distance is 2.92 Å, Be–Mn 3.14 Å, Mn–Si 3.14 Å and Mn–Mn 3.93 Å.", "Formation energy: −2.368 eV per atom, from hcp Be (space group P6_3/mmc), antiferromagnetic distorted δ-Mn (space group I4/mmm, not its usual form), Si (space group Fd-3m), O₂ molecules and orthorhombic S₈ (space group Fddd).", "Magnetism: antiferromagnetic, with no net moment. Spins are opposed in 2/3 of the Mn–Mn pairs at 3.93 Å and in 2/3 at 4.54 Å. The spins form alternating (100) layers, 1.3 to 2.8 Å apart. The moments within atomic spheres, whose radii are about 0.4 of each atom's shortest bond and so grow with it, are Mn ±4.00, O ±0.03 μB. A doubled cell would be over our limit of 80 atoms, so spins that are one cell apart were parallel in every start.", "This is the lowest state found from four collinear starts. On the structure relaxed from parallel spins, rougher runs with fewer k-points give the states these energies in meV per Mn, by the share of Mn–Mn pairs that are opposed: this order (2/3 at 3.98 Å and 2/3 at 4.54 Å), −35; 2/3 at 3.98 Å and 1/3 at 4.54 Å, −34; none at 3.98 Å and all at 4.54 Å, −2.2; parallel, 0. With each relaxed and with the full k-points, this state lies 37 meV per Mn below parallel spins.", "Band gap (MS2): 3.02 eV, indirect, from M to Γ. The least direct gap is 3.06 eV, at Γ."]}, "run_times": {"this_calculation": ["The learned potential PET-OMat, first guess at the structure, which DFT may not use (46 atoms): 10 s on 4 vCPUs (Intel Xeon).", "VASP, MS2 single point, 7 runs (46 atoms, spin-polarised): from 6.5 min (3×3×3 k-mesh, light settings) to 26 min (54 k-points) on 16 vCPUs (AMD EPYC), summing to 89 min.", "The learned potential PET-OMat, finite-difference Hessian to precondition DFT's relaxation, 2 runs (46 atoms): 12 to 13 s each on 4 vCPUs (AMD EPYC).", "VASP, MS2 relaxation (46 atoms, 3×3×3 k-mesh, spin-polarised, 3 steps): 40 min on 16 vCPUs (AMD EPYC).", "VASP, MS2 relaxation (46 atoms, 3×3×3 k-mesh, spin-polarised, 3 steps): 27 min on 32 vCPUs (AMD EPYC).", "VASP, MS2 single point with band energies (46 atoms, 36 k-points, bands at 110 k-points, spin-polarised): 95 min on 32 vCPUs (AMD EPYC).", "Together these used 100 vCPU-hours."]}}